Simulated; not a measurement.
{"series": "Core levels after adsorption of MoOCl4 on α-Al₂O₃(0001)", "what_changes": "how the surface is ended", "about": "These values are gathered from the members' own records, and the series may have further members that aren't given here. A pair of members is compared in the methods that have both. The methods disagree on it if two put it in opposite orders, each by more than any stated margin, and it's otherwise too close to tell if one is within that margin. Signs are counted likewise. A percentage is null where the mean size is within the margin. Agreement between methods doesn't show that they're right.", "quantities": [{"quantity": "Cl 2p3/2 binding energy from the clean face's vacuum level, in eV", "methods_and_checks": ["Plane-wave PAW DFT in VASP 6.6.1, as the difference of total energies with and without a core hole, corrected on a surface for the hole's periodic images. Each functional takes the same structure, which r²SCAN+rVV10 in our DFT code relaxed, mostly from a learned potential's proposal. Each element's binding energies are tied to one measured line, so the functionals' agreement on their size shows little, and it's their changes between members that test them. The runs have a frozen core, and on our test molecules r²SCAN's 2p shifts of Al, Si, P and S were on average 6 to 7% larger than all-electron PySCF's, by up to 0.6 eV, and some metals' were off by as large a share or more. A small shift whose initial- and final-state parts nearly cancel can be off by a larger one. A member with unlike atoms of an element gives the sort that its note names. Unless the quantity names an element, that atom can be of another element from one member to the next, as the one that binds comes first. Outside metals each face has its own zero, its vacuum level, so a change of binding energy between faces includes that of their potentials, and spectra wouldn't show it as it stands. Members can differ in their site and coverage, and their own records have the known errors."], "members": [{"member": "bare α-Al₂O₃(0001)", "note": "2p3/2 of Cl in MoOCl4, bonded to Mo, and to Al of the surface; its own record has a doubt; its sort is unchecked against measurements", "r²SCAN": 204.45, "HSE06": 204.53, "PBEsol": 204.43}, {"member": "hydroxylated α-Al₂O₃(0001), with 15.3 bridging OH per nm²", "note": "2p3/2 of Cl in MoOCl4, bonded to Mo; the mean of 1 at 202.29 and 3 at 202.71 in r²SCAN; its own record has a doubt; its sort is unchecked against measurements. At least one line's energy was slow to settle, probably as electrons drifted into a level that the hole pulls down, so every functional's value may include some or all of that transfer. At least one line's values, but for PBEsol's, are from a second start, which stops sooner, with less transfer of electrons, and where a transfer is real the first may be the better.", "r²SCAN": 202.6, "HSE06": 202.79, "PBEsol": 202.57}], "agreement": {"margin": 0.1, "all methods": {"on_each_member's_sign": {"agree": 2, "disagree": 0}, "on_each_pair's_order": {"agree": 1, "disagree": 0}}, "HSE06 against r²SCAN": {"on_each_member's_sign": {"agree": 2, "disagree": 0}, "on_each_pair's_order": {"agree": 1, "disagree": 0}, "mean_difference": 0.135, "mean_absolute_difference_as_percent_of_the_mean_size": 0.1, "mean_absolute_difference_in_changes_between_members_as_percent_of_their_mean_size": 5.9}, "PBEsol against r²SCAN": {"on_each_member's_sign": {"agree": 2, "disagree": 0}, "on_each_pair's_order": {"agree": 1, "disagree": 0}, "mean_difference": -0.025, "mean_absolute_difference_as_percent_of_the_mean_size": 0.0, "mean_absolute_difference_in_changes_between_members_as_percent_of_their_mean_size": 0.5}}}, {"quantity": "shift from free MoOCl4's Cl bonded to Mo, in eV", "methods_and_checks": ["Plane-wave PAW DFT in VASP 6.6.1, as the difference of total energies with and without a core hole, corrected on a surface for the hole's periodic images. Each functional takes the same structure, which r²SCAN+rVV10 in our DFT code relaxed, mostly from a learned potential's proposal. Each element's binding energies are tied to one measured line, so the functionals' agreement on their size shows little, and it's their changes between members that test them. The runs have a frozen core, and on our test molecules r²SCAN's 2p shifts of Al, Si, P and S were on average 6 to 7% larger than all-electron PySCF's, by up to 0.6 eV, and some metals' were off by as large a share or more. A small shift whose initial- and final-state parts nearly cancel can be off by a larger one. A member with unlike atoms of an element gives the sort that its note names. Unless the quantity names an element, that atom can be of another element from one member to the next, as the one that binds comes first. Outside metals each face has its own zero, its vacuum level, so a change of binding energy between faces includes that of their potentials, and spectra wouldn't show it as it stands. Members can differ in their site and coverage, and their own records have the known errors."], "members": [{"member": "bare α-Al₂O₃(0001)", "note": "2p3/2 of Cl in MoOCl4, bonded to Mo, and to Al of the surface; counted from free MoOCl4's Cl bonded to Mo; its own record has a doubt; its sort is unchecked against measurements", "r²SCAN": -1.34, "HSE06": -1.31, "PBEsol": -1.38}, {"member": "hydroxylated α-Al₂O₃(0001), with 15.3 bridging OH per nm²", "note": "2p3/2 of Cl in MoOCl4, bonded to Mo; the mean of 1 at -3.50 and 3 at -3.08 in r²SCAN; counted from free MoOCl4's Cl bonded to Mo; its own record has a doubt; its sort is unchecked against measurements. At least one line's energy was slow to settle, probably as electrons drifted into a level that the hole pulls down, so every functional's value may include some or all of that transfer. At least one line's values, but for PBEsol's, are from a second start, which stops sooner, with less transfer of electrons, and where a transfer is real the first may be the better.", "r²SCAN": -3.19, "HSE06": -3.05, "PBEsol": -3.24}], "agreement": {"margin": 0.1, "all methods": {"on_each_member's_sign": {"agree": 2, "disagree": 0}, "on_each_pair's_order": {"agree": 1, "disagree": 0}}, "HSE06 against r²SCAN": {"on_each_member's_sign": {"agree": 2, "disagree": 0}, "on_each_pair's_order": {"agree": 1, "disagree": 0}, "mean_difference": 0.085, "mean_absolute_difference_as_percent_of_the_mean_size": 3.8, "mean_absolute_difference_in_changes_between_members_as_percent_of_their_mean_size": 5.9}, "PBEsol against r²SCAN": {"on_each_member's_sign": {"agree": 2, "disagree": 0}, "on_each_pair's_order": {"agree": 1, "disagree": 0}, "mean_difference": -0.045, "mean_absolute_difference_as_percent_of_the_mean_size": 2.0, "mean_absolute_difference_in_changes_between_members_as_percent_of_their_mean_size": 0.5}}}, {"quantity": "O 1s binding energy from the clean face's vacuum level, in eV", "methods_and_checks": ["Plane-wave PAW DFT in VASP 6.6.1, as the difference of total energies with and without a core hole, corrected on a surface for the hole's periodic images. Each functional takes the same structure, which r²SCAN+rVV10 in our DFT code relaxed, mostly from a learned potential's proposal. Each element's binding energies are tied to one measured line, so the functionals' agreement on their size shows little, and it's their changes between members that test them. The runs have a frozen core, and on our test molecules r²SCAN's 2p shifts of Al, Si, P and S were on average 6 to 7% larger than all-electron PySCF's, by up to 0.6 eV, and some metals' were off by as large a share or more. A small shift whose initial- and final-state parts nearly cancel can be off by a larger one. A member with unlike atoms of an element gives the sort that its note names. Unless the quantity names an element, that atom can be of another element from one member to the next, as the one that binds comes first. Outside metals each face has its own zero, its vacuum level, so a change of binding energy between faces includes that of their potentials, and spectra wouldn't show it as it stands. Members can differ in their site and coverage, and their own records have the known errors."], "members": [{"member": "bare α-Al₂O₃(0001)", "note": "1s of O in MoOCl4, bonded to Mo, and to Al of the surface; its own record has a doubt; its sort is unchecked against measurements. Its energy was slow to settle, probably as electrons drifted into a level that the hole pulls down, so every functional's value may include some or all of that transfer. Its values, but for PBEsol's, are from a second start, which stops sooner, with less transfer of electrons, and where a transfer is real the first may be the better.", "HSE06": 537.55, "PBEsol": 537.31}, {"member": "hydroxylated α-Al₂O₃(0001), with 15.3 bridging OH per nm²", "note": "1s of O in MoOCl4, bonded to Mo; its own record has a doubt; its sort is unchecked against measurements. Its energy was slow to settle, probably as electrons drifted into a level that the hole pulls down, so every functional's value may include some or all of that transfer. Its values, but for PBEsol's, are from a second start, which stops sooner, with less transfer of electrons, and where a transfer is real the first may be the better.", "HSE06": 536.0, "PBEsol": 535.71}]}, {"quantity": "shift from free MoOCl4's O bonded to Mo, in eV", "methods_and_checks": ["Plane-wave PAW DFT in VASP 6.6.1, as the difference of total energies with and without a core hole, corrected on a surface for the hole's periodic images. Each functional takes the same structure, which r²SCAN+rVV10 in our DFT code relaxed, mostly from a learned potential's proposal. Each element's binding energies are tied to one measured line, so the functionals' agreement on their size shows little, and it's their changes between members that test them. The runs have a frozen core, and on our test molecules r²SCAN's 2p shifts of Al, Si, P and S were on average 6 to 7% larger than all-electron PySCF's, by up to 0.6 eV, and some metals' were off by as large a share or more. A small shift whose initial- and final-state parts nearly cancel can be off by a larger one. A member with unlike atoms of an element gives the sort that its note names. Unless the quantity names an element, that atom can be of another element from one member to the next, as the one that binds comes first. Outside metals each face has its own zero, its vacuum level, so a change of binding energy between faces includes that of their potentials, and spectra wouldn't show it as it stands. Members can differ in their site and coverage, and their own records have the known errors."], "members": [{"member": "bare α-Al₂O₃(0001)", "note": "1s of O in MoOCl4, bonded to Mo, and to Al of the surface; counted from free MoOCl4's O bonded to Mo; its own record has a doubt; its sort is unchecked against measurements. Its energy was slow to settle, probably as electrons drifted into a level that the hole pulls down, so every functional's value may include some or all of that transfer. Its values, but for PBEsol's, are from a second start, which stops sooner, with less transfer of electrons, and where a transfer is real the first may be the better.", "HSE06": -1.68, "PBEsol": -1.8}, {"member": "hydroxylated α-Al₂O₃(0001), with 15.3 bridging OH per nm²", "note": "1s of O in MoOCl4, bonded to Mo; counted from free MoOCl4's O bonded to Mo; its own record has a doubt; its sort is unchecked against measurements. Its energy was slow to settle, probably as electrons drifted into a level that the hole pulls down, so every functional's value may include some or all of that transfer. Its values, but for PBEsol's, are from a second start, which stops sooner, with less transfer of electrons, and where a transfer is real the first may be the better.", "r²SCAN": -3.36, "HSE06": -3.23, "PBEsol": -3.41}]}, {"quantity": "shift from the substrate's own line, of a surface atom that the species has changed, in eV", "methods_and_checks": ["Plane-wave PAW DFT in VASP 6.6.1, as the difference of total energies with and without a core hole, corrected on a surface for the hole's periodic images. Each functional takes the same structure, which r²SCAN+rVV10 in our DFT code relaxed, mostly from a learned potential's proposal. Each element's binding energies are tied to one measured line, so the functionals' agreement on their size shows little, and it's their changes between members that test them. The runs have a frozen core, and on our test molecules r²SCAN's 2p shifts of Al, Si, P and S were on average 6 to 7% larger than all-electron PySCF's, by up to 0.6 eV, and some metals' were off by as large a share or more. A small shift whose initial- and final-state parts nearly cancel can be off by a larger one. A member with unlike atoms of an element gives the sort that its note names. Unless the quantity names an element, that atom can be of another element from one member to the next, as the one that binds comes first. Outside metals each face has its own zero, its vacuum level, so a change of binding energy between faces includes that of their potentials, and spectra wouldn't show it as it stands. Members can differ in their site and coverage, and their own records have the known errors."], "members": [{"member": "bare α-Al₂O₃(0001)", "note": "1s of surface O bonded to Al, and to Mo of the species; its own record has a doubt; its sort is unchecked against measurements. Its energy was slow to settle, probably as electrons drifted into a level that the hole pulls down, so every functional's value may include some or all of that transfer. Its values, but for PBEsol's, are from a second start, which stops sooner, with less transfer of electrons, and where a transfer is real the first may be the better.", "PBEsol": 1.38}, {"member": "hydroxylated α-Al₂O₃(0001), with 15.3 bridging OH per nm²", "note": "1s of surface O bonded to H and Al, and to Mo of the species; its own record has a doubt; its sort is unchecked against measurements. Its energy was slow to settle, probably as electrons drifted into a level that the hole pulls down, so every functional's value may include some or all of that transfer. Its values, but for PBEsol's, are from a second start, which stops sooner, with less transfer of electrons, and where a transfer is real the first may be the better.", "HSE06": 1.82, "PBEsol": 1.58}]}]}